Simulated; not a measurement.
{"formula": "CuReBr6", "space_group": "C2/m", "property": "magnetic ground state among collinear orders", "method": {"name": "r²SCAN+rVV10", "program": "dft", "known_error": "On oxides and halides that come out as metals without a U in our tests, it told rightly whether a magnet has a net moment or is an antiferromagnet in 25 of 44, and gave moments to 32 of 38 that have no magnetic order. Its competing phases and elements may have used any of our builds. Put on one zero, their energies agreed within 0.13 meV per atom in nine of ten, but about one magnetic run in fifty ended in another state."}, "notes": ["The moments are spins alone, and a site's is that within a sphere whose radius is about 0.4 of its atom's shortest bond. That holds only a third to three quarters of a 4d or 5d ion's spin.", "A label such as Br1 counts that element's sites, in the structure's order.", "The values with spin–orbit coupling rest on a further run, with no atom moved and the spins started along c. All the others leave it out.", "r²SCAN binds monovalent Cu in halides too weakly against divalent Cu and the metal, by 0.3 to 0.5 eV for each Cu atom in our tests against measurement. So it makes the real CuCl, CuBr and CuI unstable, and halides with less Cu too stable.", "Without a U, r²SCAN+rVV10 can turn an insulating oxide or halide with moments into a metal.", "The magnetic orders were compared without spin–orbit coupling, which is strong on Re, and can change which is lowest.", "r²SCAN+rVV10 can give a metal moments that are too large, or that the real one lacks, and can choose the wrong order."], "caution": "Some of these results are doubtful; see the notes after them.", "structure": {"cell": {"a": 6.551, "b": 10.984, "c": 6.553, "beta": 113.82}, "sites": [["Cu", "2a", 0, 0, 0], ["Re", "2d", 0, 0.5, 0.5], ["Br", "4i", 0.2764, 0, 0.7265], ["Br", "8j", 0.2426, 0.158, 0.2451]], "relaxed_in": "r²SCAN+rVV10", "starting_structure": "a calculated one from the Alexandria database"}, "values": {"magnetic_order": "antiferromagnetic", "kind_of_order_is_decided_in_this_method": true, "net_moment_μB_per_formula_unit": 0.0, "site_moments_μB": {"Cu": [0.43, -0.43], "Re": [1.8, -1.8], "Br1": [0.04, -0.04], "Br2": [0.09, -0.09]}, "with_spin_orbit": {"sizes_of_spin_moments_μB": {"Cu": 0.42, "Re": 1.74}}, "without_it_on_the_same_k_points": {"sizes_of_spin_moments_μB": {"Cu": 0.43, "Re": 1.8}}, "list_of_orders": [{"order": "the ground state's order (spins opposed in none of the Cu–Re pairs at 3.57 Å, none at 5.48 Å and all of the Cu–Cu pairs at 6.44 Å)", "energy_meV_per_magnetic_atom": -10.6}, {"order": "parallel spins", "energy_meV_per_magnetic_atom": 0}, {"order": "Cu opposed to Re (spins opposed in all of the Cu–Re pairs at 3.57 Å, all at 5.48 Å and none of the Cu–Cu pairs at 6.44 Å)", "energy_meV_per_magnetic_atom": 2.3}]}, "ground_state": {"method": "r²SCAN+rVV10", "program": "dft", "energy_above_hull_meV_per_atom": 29}, "notes_on_the_results": {"notes": ["By their coarse meshes of k-points, the list's energies can be several meV off.", "Spins are parallel out to 5.49 Å, and opposed in all of the Cu–Cu pairs at 6.39 Å and in all of the Cu–Re pairs at 6.40 Å. The spins form alternating (010) layers, 5.5 Å apart. The pairs that Br bridges at over 140° are Cu–Br–Re at 5.49 Å (180°), all parallel.", "This is the lowest state found from 15 collinear starts. The list's distances and energies, per Cu or Re atom, are from rougher runs with fewer k-points, on the structure relaxed from parallel spins. With the two compared states relaxed and with the full k-points, this state lies 10.4 meV per Cu or Re atom below parallel spins. The list leaves out further states, from +3.6 up."]}}